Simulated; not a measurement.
{"material": "amorphous Al₆₈Ti₂₀Si₁₂ oxide", "family": "silicate glasses and oxynitrides", "design": {"base": "Al", "second": "Ti", "second_percent": 20, "third": "Si", "third_percent": 12, "fourth": null, "fourth_percent": 0, "nitrogen": 0}, "nominal_atomic_percent": {"Al": 25.56, "O": 62.41, "Si": 4.51, "Ti": 7.52}, "method": "One cell of this glass, which learned potentials quenched from the melt and DFT then relaxed. One cell's values scatter about the glass's. Springs kept the hot anions from pairing. So fast a quench leaves more disorder than a real glass has, and the composition may really crystallise or unmix. VASP then calculated the cells in r²SCAN+rVV10 at one k-point, without spin. A cell counts as relaxed if no force is over 0.15 eV/Å. A learned potential proposes how the ions follow a strain or a field, and directions in which it slides are pinned. That can leave one cell's modulus a fifth too high. The moduli are Voigt's averages, an upper bound. Neighbours are counted within 1.32 times the cation's usual distance to its three nearest anions, and their means are over the cations. The mean bond length averages each kind of bond's median. The formation energy is from the elements' crystals and molecules, whose runs had their own cutoff and k-meshes, with no correction. The electrons' responses are plain r²SCAN's. The spectrum is of independent electrons on a finer mesh, with the empty bands raised by HSE06's shift. Tauc's line is fitted where α is 30,000 to 200,000 per cm, and no gap is given where it ends well below the cells' lowest transitions. The index is at 633 nm, from ε∞ in a finite field, with that spectrum's dispersion.", "check_against_measurements": {"summary": "Against measurements on dense films and bulk glasses of oxides and oxynitrides, this method's mean error, and its root-mean-square error in a change, were: density 1% low and 5% (45 cases); Young's modulus 18% low and 21% (29 cases); index 1% high and 3% (34 cases); dielectric constant κ 3% low and 37% (76 cases); Tauc gap 13% low and 23% (31 cases, and 1 with no value). Over amorphous materials of all sorts, they were 1% high and 2% for 50 bond lengths, and 1% high and 13% for 53 coordination numbers. No formation energy or thermal conductivity was compared.", "properties": {"density": {"bar": "met", "least_change_taken_as_resolved": "12%"}, "Young's modulus": {"bar": "missed, with an error in a change of 21% (23% among films), against a bar of 11% and 64% for predicting no change", "least_change_taken_as_resolved": "26%"}, "refractive index": {"bar": "missed, with an error in a change of 4.1% among films, against a bar of 3.5% and 19% for predicting no change", "least_change_taken_as_resolved": "7%"}, "dielectric constant κ": {"bar": "missed, with an error in a change of 37% (45% among films), against a bar of 15% and 90% for predicting no change", "least_change_taken_as_resolved": "45%"}, "Tauc gap": {"bar": "missed, with an error in a change of 23%, against a bar of 9% and 39% for predicting no change", "least_change_taken_as_resolved": "26%"}, "mean bond length": {"bar": "missed, with an error in a change of 2.7% among films, against a bar of 2% and 22% for predicting no change", "least_change_taken_as_resolved": "4%"}, "mean coordination number": {"bar": "missed, with an error in a change of 13% (15% among films), against a bar of 10% and 69% for predicting no change", "least_change_taken_as_resolved": "17%"}}}, "atoms_in_the_cell": {"Al": 26, "O": 63, "Si": 4, "Ti": 8}, "density_g_per_cm3": 3.403, "youngs_modulus_gpa": 151.864, "mean_coordination": 4.895, "mean_bond_length_angstrom": 1.843, "formation_energy_ev_per_atom": -3.201, "static_dielectric_constant": 13.889, "refractive_index": 1.854, "tauc_gap_ev": 4.116, "bulk_modulus_gpa": 114.792, "shear_modulus_gpa": 59.344, "electronic_dielectric_constant": 3.339, "hse06_gap_between_levels_at_gamma_ev": 4.364, "failures": [], "structure_from_the_learned_potential": {"cubic_cell_side_angstrom": 10.248, "positions_angstrom": {"Al": [[2.664, 1.874, 3.03], [8.727, 8.68, 0.68], [2.443, 5.723, 5.843], [5.314, 0.962, 8.875], [8.682, 5.732, 9.428], [6.016, 7.187, 2.019], [0.781, 8.375, 7.147], [4.161, 3.597, 4.587], [1.437, 9.361, 1.989], [9.618, 3.232, 9.722], [6.187, 3.312, 6.923], [2.35, 9.839, 5.019], [6.402, 1.399, 1.656], [4.3, 1.028, 6.035], [1.142, 7.402, 3.889], [8.561, 8.99, 7.842], [8.163, 2.781, 4.383], [7.845, 4.284, 1.937], [8.217, 1.595, 7.304], [4.232, 9.894, 1.293], [8.09, 7.766, 3.771], [0.358, 3.723, 2.172], [0.263, 0.474, 9.419], [9.446, 1.189, 1.865], [6.566, 5.844, 7.652], [0.463, 6.255, 1.056]], "O": [[7.343, 4.333, 3.765], [9.522, 5.152, 1.999], [6.118, 7.545, 7.332], [4.855, 5.076, 4.002], [0.784, 7.635, 2.112], [3.98, 1.539, 7.798], [2.221, 5.959, 3.888], [4.212, 6.768, 2.118], [5.119, 0.947, 0.37], [5.675, 0.143, 5.451], [10.203, 9.879, 0.745], [2.219, 8.821, 3.66], [1.046, 6.905, 5.875], [9.759, 8.197, 4.238], [0.021, 4.35, 5.664], [5.414, 0.053, 2.715], [4.117, 4.798, 0.323], [3.796, 6.86, 6.057], [1.935, 0.672, 9.185], [9.63, 1.739, 5.067], [8.962, 2.825, 2.696], [8.375, 5.4, 7.663], [2.852, 8.893, 0.561], [6.415, 3.123, 1.274], [6.579, 5.574, 1.521], [8.254, 6.309, 4.965], [1.687, 4.831, 1.518], [5.826, 4.325, 8.362], [8.372, 10.234, 6.638], [9.408, 1.807, 8.674], [0.114, 0.229, 3.11], [5.504, 8.507, 0.838], [2.667, 3.978, 5.438], [9.351, 7.629, 7.111], [8.187, 4.165, 10.197], [0.152, 2.379, 0.816], [0.222, 4.75, 9.396], [2.716, 0.508, 1.984], [2.378, 5.317, 7.677], [9.417, 7.083, 0.036], [7.737, 8.974, 9.398], [7.807, 7.946, 2.012], [7.704, 9.505, 4.163], [6.857, 6.351, 9.425], [4.217, 7.26, 9.059], [5.015, 2.667, 5.762], [2.482, 3.104, 9.291], [7.759, 2.882, 6.163], [6.932, 1.682, 3.634], [3.78, 3.185, 2.915], [1.511, 2.106, 6.981], [6.229, 5.075, 6.059], [5.195, 9.534, 8.462], [3.519, 9.614, 6.268], [2.94, 1.246, 4.719], [6.374, 7.036, 3.81], [0.817, 9.685, 5.872], [1.218, 2.807, 3.431], [6.603, 1.815, 8.065], [2.307, 8.275, 8.068], [1.811, 6.668, 10.078], [7.918, 0.575, 1.282], [10.18, 9.393, 8.394]], "Si": [[2.773, 7.84, 9.58], [2.439, 1.87, 8.286], [6.399, 5.503, 4.479], [6.379, 0.214, 4.054]], "Ti": [[1.036, 2.92, 5.394], [6.008, 8.125, 9.365], [9.432, 5.968, 6.217], [4.247, 8.107, 7.153], [9.547, 10.074, 4.792], [2.245, 4.882, 9.332], [5.845, 4.536, 0.087], [3.385, 5.308, 2.487]]}}, "structure_relaxed_by_dft": {"cubic_cell_side_angstrom": 10.247, "positions_angstrom": {"Al": [[2.667, 1.879, 3.027], [8.737, 8.675, 0.678], [2.432, 5.723, 5.824], [5.323, 0.96, 8.879], [8.675, 5.729, 9.426], [6.016, 7.19, 2.02], [0.783, 8.372, 7.143], [4.167, 3.608, 4.587], [1.439, 9.365, 1.993], [9.598, 3.22, 9.716], [6.182, 3.313, 6.924], [2.351, 9.841, 5.015], [6.402, 1.393, 1.663], [4.303, 1.022, 6.038], [1.136, 7.402, 3.882], [8.564, 8.995, 7.842], [8.163, 2.78, 4.382], [7.844, 4.281, 1.945], [8.221, 1.599, 7.295], [4.231, 9.887, 1.296], [8.09, 7.768, 3.768], [0.355, 3.721, 2.171], [0.267, 0.473, 9.416], [9.448, 1.187, 1.866], [6.556, 5.841, 7.655], [0.462, 6.262, 1.07]], "O": [[7.344, 4.329, 3.763], [9.516, 5.154, 2.001], [6.117, 7.545, 7.337], [4.865, 5.085, 3.997], [0.775, 7.648, 2.109], [3.991, 1.525, 7.794], [2.202, 5.954, 3.88], [4.211, 6.782, 2.139], [5.121, 0.944, 0.374], [5.685, 0.139, 5.466], [10.208, 9.879, 0.744], [2.218, 8.817, 3.662], [1.045, 6.916, 5.874], [9.756, 8.191, 4.251], [0.025, 4.364, 5.66], [5.414, 0.049, 2.719], [4.123, 4.807, 0.379], [3.8, 6.839, 6.062], [1.938, 0.687, 9.186], [9.634, 1.746, 5.072], [8.963, 2.823, 2.697], [8.372, 5.407, 7.656], [2.856, 8.888, 0.561], [6.417, 3.12, 1.291], [6.578, 5.573, 1.524], [8.236, 6.3, 4.957], [1.676, 4.829, 1.509], [5.811, 4.324, 8.367], [8.379, 10.236, 6.632], [9.404, 1.796, 8.672], [0.116, 0.23, 3.112], [5.503, 8.504, 0.84], [2.672, 3.981, 5.435], [9.342, 7.635, 7.097], [8.18, 4.166, 10.202], [0.149, 2.383, 0.812], [0.207, 4.731, 9.37], [2.718, 0.506, 1.988], [2.33, 5.329, 7.66], [9.423, 7.077, 0.027], [7.741, 8.969, 9.399], [7.814, 7.943, 2.007], [7.71, 9.502, 4.161], [6.855, 6.35, 9.424], [4.225, 7.25, 9.061], [5.015, 2.664, 5.758], [2.552, 3.119, 9.29], [7.757, 2.886, 6.161], [6.934, 1.675, 3.636], [3.783, 3.19, 2.915], [1.521, 2.122, 6.983], [6.225, 5.074, 6.066], [5.196, 9.53, 8.46], [3.516, 9.61, 6.263], [2.939, 1.249, 4.717], [6.371, 7.048, 3.81], [0.819, 9.683, 5.868], [1.223, 2.813, 3.429], [6.608, 1.814, 8.064], [2.31, 8.271, 8.064], [1.812, 6.66, 10.08], [7.918, 0.575, 1.278], [10.187, 9.39, 8.392]], "Si": [[2.776, 7.832, 9.578], [2.458, 1.881, 8.287], [6.413, 5.511, 4.485], [6.378, 0.208, 4.062]], "Ti": [[1.032, 2.922, 5.389], [6.008, 8.125, 9.359], [9.429, 5.976, 6.215], [4.245, 8.102, 7.146], [9.546, 10.07, 4.799], [2.191, 4.88, 9.314], [5.835, 4.524, 0.103], [3.396, 5.302, 2.468]]}}, "run_times": ["melt and quench on the learned potential PET-MAD-S 1.6 (with VASP's single points, to correct its pressure), 6 runs (101 to 104 atoms): 3,014 to 3,911 s each on 4 vCPUs (Intel Xeon).", "r²SCAN+rVV10 relaxation in VASP, 6 runs (101 to 104 atoms): 348 to 1,207 s each on 16 vCPUs (AMD EPYC, Intel Xeon).", "r²SCAN response to a field in VASP, 4 runs (101 to 104 atoms): 551 to 1,240 s each on 16 vCPUs (AMD EPYC, Intel Xeon).", "r²SCAN+rVV10 force constants in VASP, 4 runs (101 to 104 atoms): 606 to 1,402 s each on 16 vCPUs (AMD EPYC).", "r²SCAN+rVV10 elastic constants in VASP, 6 runs (101 to 104 atoms): 950 to 1,171 s each on 16 vCPUs (AMD EPYC, Intel Xeon).", "HSE06 levels in VASP, 4 runs (101 to 104 atoms): 158 to 214 s each on 16 vCPUs (AMD EPYC).", "r²SCAN optical spectrum in VASP, 4 runs (101 to 104 atoms): 401 to 1,412 s each on 16 vCPUs (AMD EPYC, Intel Xeon)."]}